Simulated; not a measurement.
{"formula": "BaCuSi2O6", "space_group": "I4/mmm", "property": "surface energy and band edges", "of": {"face": "(0 0 1)", "termination": "half a plane of Ba, with CuO4 at 1.37 Å beneath it as cut"}, "method": {"name": "r²SCAN on a slab, with HSE06 for the band edges that are marked so", "program": "dft", "known_error": "Magnets with a gap are untested, and on ten faces of other crystals ionisation energies were on average 0.8 eV too low in r²SCAN and 0.4 eV off in HSE06, and up to 1.7 and 1.1 too low."}, "notes": ["The slab was started in the crystal's magnetic order, and no other was tried at the face.", "The band edges are the crystal's own, and leave out the face's states in the gap.", "The moments are sizes, for each element's outermost atoms, however deep those lie. Each is within a sphere whose radius is about 0.4 of its atom's shortest bond, so a change in that bond at the face changes the value by that alone.", "The cut leaves half of one plane on each side, and a face that ends in a whole plane can have very different values.", "The cut breaks 23.7 Ba–O (2.92 to 3.21 Å) bonds per nm², for the two new faces together.", "The slab's atoms weren't shaken in DFT, so any distortion that orders the orbitals at the face may have been missed. In our tests with a U on six faces whose ions have a choice of orbitals, shaking lowered two surface energies, by 12 and 23%.", "The slab is bare and stoichiometric. A learned potential (PET-OMat) chose its cut and starting positions, from which r²SCAN relaxed it, with its middle held. A reconstruction may have been missed.", "The remaining notes are on the crystal's structure and ground state.", "r²SCAN can choose the wrong magnetic order, or give one to a crystal that really has none."], "caution": "The crystal's structure or ground state is in some doubt; see the notes after the results.", "values": {"surface_energy_J_per_m2": 0.6, "ionisation_energy_eV": 3.52, "electron_affinity_eV": 1.57, "ionisation_energy_hse06_eV": 4.65, "electron_affinity_hse06_eV": 0.35, "gap_at_face_eV": 1.8, "empty_surface_states_below_conduction_bottom_eV": 0.15, "tensile_surface_stress_averaged_over_directions_N_per_m": -0.7, "outer_atoms_move_out_from_slab_middle_A": {"Ba": -0.53}, "moment_within_spheres_of_topmost_atoms_μB": {"Cu": 0.68}, "their_moment_within_spheres_in_the_crystal_μB": {"Cu": 0.67}}, "structure": {"cell": {"a": 7.117, "c": 10.972}, "sites": [["Ba", "4d", 0, 0.5, 0.25], ["Cu", "4e", 0, 0, 0.3762], ["Si", "8h", 0.2264, 0.2264, 0], ["O", "8i", 0.265, 0, 0], ["O", "16m", 0.1916, 0.1916, 0.3743]], "relaxed_in": "r²SCAN", "starting_structure": "a calculated one from the Materials Project", "slab": {"atoms": 60, "thickness_A": 16.5, "surface_cell": {"a": 7.12, "b": 7.12, "gamma": 90.0}}}, "ground_state": {"method": "r²SCAN", "program": "dft", "energy_above_hull_meV_per_atom": 7, "magnetic_order": "antiferromagnetic"}, "notes_on_the_results": {"notes": ["The remaining notes are on the crystal's structure and ground state.", "The crystal lies 7 meV per atom above another structure of this formula, a measured one (COD 2102629) in space group I4_1/acd.", "Without a U, the gap in r²SCAN of a compound with moments on an open d shell can be several times too narrow."]}, "run_times": {"this_property": ["The learned potential PET-OMat, first guess at the structure, which DFT may not use (20 atoms): 11 s on 4 vCPUs (AMD EPYC).", "The learned potential PET-OMat, screening and relaxations of candidate slabs, 4 runs: from 2.1 min (at most 96 atoms, 1 face) to 20 min (at most 200 atoms, 6 faces) on 16 vCPUs, summing to 48 min.", "r²SCAN relaxation in a fixed cell, 7 runs (spin-polarised, cell with vacuum): from 29 s (40 atoms, 9 k-points, 5 steps) to 13 min (100 atoms, 20 k-points, 10 steps) on 16 vCPUs (AMD EPYC), summing to 28 min.", "r²SCAN single point, 8 runs (spin-polarised): from 20 s (40 atoms, 9 k-points, cell with vacuum) to 15 min (100 atoms, 48 k-points, cell with vacuum) on 16 vCPUs (AMD EPYC), summing to 23 min.", "r²SCAN single point, 4 runs (spin-polarised): from 68 s (20 atoms, 45 k-points) to 3.4 min (20 atoms, 120 k-points) on 4 vCPUs (AMD EPYC), summing to 9.6 min.", "r²SCAN single point with band energies, 3 runs (spin-polarised, cell with vacuum): from 82 s (60 atoms, 9 k-points, bands at 16 k-points) to 17 min (100 atoms, 48 k-points, bands at 14 k-points) on 16 vCPUs (AMD EPYC), summing to 21 min.", "r²SCAN single point with band energies (20 atoms, 3×3×3 k-mesh, bands at 1 k-point, spin-polarised): 31 s on 4 vCPUs (AMD EPYC).", "HSE06 single point with band energies (20 atoms, 3×3×3 k-mesh, bands at 3 k-points, spin-polarised): 87 s on 16 vCPUs (AMD EPYC).", "HSE06 single point, 2 runs (40 atoms, spin-polarised, cell with vacuum): 26 min (4 k-points) and 54 min (9 k-points) on 16 vCPUs (AMD EPYC).", "HSE06 single point, with its SCF unconverged (40 atoms, 9 k-points, spin-polarised, cell with vacuum): 4.8 min on 16 vCPUs (AMD EPYC).", "Together these used 55 vCPU-hours.", "These runs were for 3 cuts of its faces together."]}}